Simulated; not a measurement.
{"formula": "AgCoO2", "space_group": "P6_3/mmc", "property": "lattice thermal conductivity", "of": {"temperature_K": 600}, "method": {"name": "the phonons' Boltzmann equation with three-phonon, four-phonon and isotope scattering, and wave-like tunnelling between branches, on forces from r²SCAN+U", "program": "The DFT code, phono3py 4.13 and FourPhonon 1.3, with our own scripts for the force constants", "known_error": "In our test of r²SCAN near 300 K on 44 crystals that are bonded in three dimensions, it lay typically 13% above single crystals' measured values and 50% above polycrystals', and one in ten was off by a factor of 2."}, "notes": ["The conductivity is a mean over directions, for the perfect lattice as it is at 0 K, whether or not that survives to this temperature.", "The force constants were fitted to the forces in 54 randomly displaced supercells, with Born charges found by perturbation theory with r²SCAN+U.", "The strongest bonds set the cubic forces' share, which says little of a loosely held atom.", "The carriers' medians are weighted by the heat that each mode carries, and that of the free path needn't be the product of the other two. These medians follow whichever modes still carry the heat, so more scattering can raise them.", "The carriers' speed along a direction is only its part that way, and the figures that name no direction are of the mean.", "Branches are counted from the lowest at each wavevector.", "The phonons' mesh has 507 wavevectors, and a listed mode's share of the heat is that of all its equivalent wavevectors together. The modes nearest Γ also stand for the longer waves that the mesh misses, so their shares, and those of the lowest frequencies, depend on the mesh.", "Tunnelling between branches is in the conductivity, and is left out of the shares of the heat and of the medians.", "The crystal is taken as perfectly ordered, and any mixing of its elements on one kind of site, as in a solid solution, would usually lower the conductivity, and greatly if their masses differ widely.", "An element's sites are numbered in the order in which the structure lists them.", "Wavevectors q are in the reciprocal axes of the conventional cell.", "The remaining notes are on the crystal's structure and ground state.", "r²SCAN+U puts Cu's and Ag's filled d levels too high, so such a compound's gap is typically 0.8 to 1.5 eV too narrow, and can close."], "structure": {"cell": {"a": 2.867, "c": 24.508}, "sites": [["Ag", "2a", 0, 0, 0], ["Ag", "2c", "1/3", "2/3", 0.25], ["Co", "4f", "1/3", "2/3", 0.625], ["O", "4e", 0, 0, 0.0858], ["O", "4f", "1/3", "2/3", 0.1642]], "relaxed_in": "r²SCAN+U (U = 2.3 eV on Co)", "starting_structure": "a calculated one from the Materials Project"}, "values": {"conductivity_W_per_m_K": 34, "conductivity_by_axis_W_per_m_K": {"a": 41, "b": 41, "c": 20}, "isotopically_pure_conductivity_W_per_m_K": 34, "conductivity_in_100_nm_grains_W_per_m_K": 24, "conductivity_by_axis_within_one_100_nm_grain_W_per_m_K": {"a": 30, "b": 30, "c": 12}, "frequency_below_which_heat_is_carried_in_100_nm_grains_cm-1": {"50%": 178, "90%": 344}, "percent_of_heat_by_the_lowest_three_branches_in_100_nm_grains": 7, "lattice_thermal_diffusivity_mm2_per_s": 9.7, "isochoric_heat_capacity_MJ_per_m3_K": 3.48, "heat_carriers": {"median_free_path_nm": 35, "median_speed_km_per_s": 4.6, "median_lifetime_ps": 7.4, "percent_of_heat_capacity_that_carries_half_the_heat": 5.1}, "heat_carriers_along_the_best_direction": {"median_speed_km_per_s": 3.7, "median_lifetime_ps": 7.0, "percent_of_heat_capacity_that_carries_half_the_heat": 3.2}, "heat_carriers_along_the_worst_direction": {"median_speed_km_per_s": 4.3, "median_lifetime_ps": 19, "percent_of_heat_capacity_that_carries_half_the_heat": 0.33}, "frequency_below_which_heat_is_carried_cm-1": {"50%": 162, "90%": 333}, "percent_of_heat_by_frequency_cm-1": {"0 to 50": 10, "50 to 100": 18, "100 to 150": 16, "150 to 200": 18, "200 to 250": 15, "250 to 300": 8, "300 to 350": 8, "350 to 400": 3, "over 400": 4}, "percent_of_heat_by_branch": {"1": 9, "2": 2, "3": 1, "4": 1, "5": 3, "6": 3, "7 to 48": 81}, "modes_that_carry_the_most_heat": [{"branch": 1, "at": "q = (1/13, 0, 1/3)", "equivalent_wavevectors": 12, "frequency_cm-1": 38, "speed_km_per_s": 5.7, "lifetime_ps": 37, "percent_of_heat": 4.0}, {"branch": 1, "at": "q = (1/13, 0, 0)", "equivalent_wavevectors": 6, "frequency_cm-1": 20, "speed_km_per_s": 2.1, "lifetime_ps": 180, "percent_of_heat": 1.5}, {"branch": 14, "at": "q = (1/13, 0, 1/3)", "equivalent_wavevectors": 12, "frequency_cm-1": 95, "speed_km_per_s": 6.5, "lifetime_ps": 16, "percent_of_heat": 1.4}, {"branch": 11, "at": "q = (1/13, 0, 1/3)", "equivalent_wavevectors": 12, "frequency_cm-1": 76, "speed_km_per_s": 5.7, "lifetime_ps": 19, "percent_of_heat": 1.2}, {"branch": 16, "at": "q = (1/13, 0, 1/3)", "equivalent_wavevectors": 12, "frequency_cm-1": 100, "speed_km_per_s": 5.5, "lifetime_ps": 19, "percent_of_heat": 1.1}, {"branch": 1, "at": "q = (1/13, 1/13, 1/3)", "equivalent_wavevectors": 12, "frequency_cm-1": 48, "speed_km_per_s": 4.7, "lifetime_ps": 22, "percent_of_heat": 1.1}, {"branch": 17, "at": "q = (1/13, 0, 1/3)", "equivalent_wavevectors": 12, "frequency_cm-1": 114, "speed_km_per_s": 5.6, "lifetime_ps": 18, "percent_of_heat": 1.1}, {"branch": 13, "at": "q = (1/13, 0, 0)", "equivalent_wavevectors": 6, "frequency_cm-1": 93, "speed_km_per_s": 7.0, "lifetime_ps": 21, "percent_of_heat": 1.0}], "heat_capacity_weighted_anharmonic_linewidth_percent_of_frequency": 1.0, "cubic_forces_at_classical_thermal_displacements_percent_of_harmonic": 19, "four_phonon_percent_of_heat_carrying_phonons_scattering": 13, "tunnelling_percent_of_conductivity": 3}, "ground_state": {"method": "r²SCAN+U", "program": "dft", "energy_above_hull_meV_per_atom": 0, "magnetic_order": "none"}, "notes_on_the_results": {"notes": ["The conductivity would be 30% higher without four-phonon scattering, and 6% lower in the relaxation-time approximation. The rise without four-phonon scattering is more than those collisions' share suggests, partly since it rests on modes with little other scattering, which are sampled coarsely.", "Our own correction for the longest sound waves, which phono3py's mesh samples poorly, gives 3% of the conductivity.", "The grains' walls are taken to scatter every phonon. The conductivity in grains includes 0.92 W/(m K) of tunnelling, which was calculated again with the walls' scattering added to the modes' widths. The values by axis within one grain include tunnelling.", "By the fitted force constants, the lowest optical mode at Γ is 22 cm⁻¹, moving the atoms mostly perpendicular to c, with 43% of its kinetic energy on Ag (43% on Ag2), 37% on Co and 20% on O (10% on O2); and the lowest mode of the waves that double the cell, at A, is 11 cm⁻¹, moving the atoms mostly perpendicular to c, with 52% of its kinetic energy on Ag (26% on Ag2 and 26% on Ag1), 31% on Co and 17% on O. Under 40 cm⁻¹ the fit can be off by tens of cm⁻¹, and can hide a weak instability. A mode can be low because its atoms are heavy, so these shares needn't show which atom is held most loosely.", "A separate calculation of its harmonic spectrum, by frozen waves, found no imaginary mode at its own wavevectors."]}, "run_times": {"this_property": ["Drawing of randomly displaced supercells: 2 s on 4 vCPUs (AMD EPYC).", "r²SCAN+U single point, 58 runs: from 13 s (48 atoms, 16 k-points) to 39 s (80 atoms, 12 k-points) on 16 vCPUs (AMD EPYC), summing to 25 min.", "r²SCAN+U DFPT permittivity and Born charges with their ground state (16 atoms, 200 k-points, further k-points of its own for the field's response): 29 s on 16 vCPUs (AMD EPYC).", "phono3py and FourPhonon, phonon Boltzmann transport with three-phonon scattering and randomly sampled four-phonon processes, after a fit of force constants to given forces (16 atoms, 507 three-phonon q-points): 7.5 min on 16 vCPUs (Intel Xeon).", "Together these used 8.9 vCPU-hours."]}}